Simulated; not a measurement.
{"formula": "Tb", "space_group": "P6_3/mmc", "property": "the elastic constants, and the bulk, shear and Young's moduli", "method": {"name": "small strains, starting from the crystal as relaxed in LDA", "program": "our DFT code", "run_in": "LDA", "as_run": ["Our DFT code strained the relaxed crystal, in LDA."], "in_general": "The cell is strained slightly along each independent direction, its atoms are relaxed, and the elastic constants are read from the stresses, in the ground state's own method and magnetic order. The moduli are Hill's means for a dense polycrystal at 0 K. They say how a perfect crystal gives at first, and nothing of when it yields or breaks. Our DFT code, VASP or ABINIT gives the forces and stresses, and our own scripts fit the constants to them. Outside our DFT code they also relax the atoms, and they correct VASP's stress for its cutoff.", "caveats": ["Our PAW files hold the 4f electrons of Tb in the core, as those of a trivalent ion, so its 4f moments and levels are left out unless a method treats that shell by name."]}, "notes": ["Our DFT code strained the relaxed crystal, in LDA."], "structure": {"cell": {"a": 3.476, "c": 5.506}, "sites": [["Tb", "2c", "1/3", "2/3", 0.25]], "relaxed_in": "LDA", "starting_structure": "a measured one from the Crystallography Open Database"}, "values": {"bulk_modulus_in_GPa": 46, "shear_modulus_in_GPa": 24, "Young's_modulus_in_GPa": 61}, "notes_on_the_results": {"notes": ["Elastic constants in GPa (atoms relaxed under strains of about 2%, x along a and y in the plane of a and b): C₁₁ = 76.6, C₁₂ = 22.2, C₁₃ = 32.3, C₃₃ = 85.7, C₄₄ = 20.9.", "A polycrystal, by Hill's mean: bulk modulus 45.5 GPa, shear modulus 23.7 GPa, Young's modulus 60.7 GPa, Poisson's ratio 0.28."]}, "run_times": {"this_calculation": ["Our DFT code, LDA relaxation in a fixed cell for the elastic constants, 2 runs (2 atoms, 8,640 k-points, 1 step): 8 to 10 s each on 4 vCPUs (Intel Xeon).", "Our DFT code, LDA relaxation in a fixed cell for the elastic constants, 2 runs (2 atoms, 8,640 k-points, 4 steps): 15 to 22 s each on 16 vCPUs (AMD EPYC).", "Together these used 11 vCPU-minutes."]}}